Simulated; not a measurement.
{"material": "Nb₄N₅ on AlN(0001)", "family": "contacts to nitride semiconductors", "design": {"semiconductor": "AlN", "face": "(0001)", "contact": "Nb4N5"}, "name": "Nb₄N₅ on AlN(0001)", "semiconductor": "AlN", "semiconductor_face": "(0001)", "contact": "Nb4N5", "contact_structure": "relaxed from COD 1539323", "contact_space_group": "I4/m", "spin": "none, so any magnetic order is left out", "terminating_element": null, "segregated_element": null, "method": "Periodic cells of alternating semiconductor and contact, each with two interfaces and its own orientation of the contact, which takes the strain. The learned potential PET-MAD chose each cell's endings and arrangement. Our DFT code then relaxed all but the semiconductor's middle in r²SCAN (PAW, 480 eV). A barrier joins r²SCAN's Fermi level to the bulk's HSE06 band edges through the electrostatic potential in that middle, with spin–orbit coupling in the valence edge. It is the named face's, and the interface energy is the mean of that face's and the opposite one's. The interface energy is against the bulk semiconductor and the strained contact, whose strain energy is the learned potential's, at the chemical potentials given, which are in the middle of any range that is left free, and against the pure element for any added atoms. That with no reservoir has each cell at the potentials that favour it least, of those that the two crystals allow. A relaxation has settled once its forces are under 0.12 eV/Å and the next step promises under 0.03 eV, or once they are under 0.35 eV/Å and two steps have gained under 0.03 eV.", "check_against_measurements": {"summary": "This method failed its comparison with measurements on such contacts. Against published electron barriers of 13 contacts on GaN and AlN, it was 1.16 eV off (root mean square), though studies of n-type and p-type layers differ by more than that among themselves. Within one study, the difference between two contacts was 1.00 eV off, which is worse than the 0.42 eV of predicting none. AlGaN₂, BN, most compounds and interface energies are unchecked. That comparison came before the search was made to favour stoichiometric faces, and a rerun of most of its cases was still worse than predicting none. The calculated gaps of GaN and AlN are 3.15 and 5.61 eV, against a measured 3.43 (Liu et al., MRS Proceedings) and 6.02 (Physical Review B 82, 075208, 2010). So these values are this method's, and aren't known to be a real contact's.", "properties": {}}, "notes": ["with one cell, the barrier is that of the arrangement found, and another search could give a different one", "on this polar face the barrier is rough, as the potential's slope in the semiconductor's middle is followed in a straight line to the face", "every interface is clean and at 0 K; the search lets the outer 3 to 4 Å of each crystal mix, which for a reactive metal can take up most or all of the contact, as that may be only 11 Å thick", "the search is short and can miss the lowest arrangement, and the barriers have no image lowering or band bending", "the k-mesh is shifted to leave out the zone's centre, so states at a band's very edge aren't sampled; a negative barrier means that the Fermi level lies in the band, and its size is rough", "VASP supplied the band edges' small steps from the k-mesh to the true extrema, and the spin–orbit shift", "the search could add or remove outer atoms, so the element that meets the contact needn't be the one that usually ends this face"], "electron_barrier_eV": 3.05, "hole_barrier_eV": 2.56, "hse06_band_gap_eV": 5.61, "interface_energy_J_per_m2": 1.34, "interface_energy_with_no_reservoir_J_per_m2": 1.55, "values_are": "means over the cells", "cells_without_a_result": 0, "barrier_standard_error_eV": 0.27, "barrier_standard_error_is": "from the 0.27 eV by which such a contact's cells usually scatter", "chemical_potentials_against_the_elements_eV": {"Al": -2.15, "N": -1.11, "Nb": -1.39}, "cells": [{"contact_face": "(211)", "contact_strains_percent": [2.1, 0.9], "area_angstrom2": 41.8, "formula": "Al46N70Nb20", "electron_barrier_eV": 3.05, "hole_barrier_eV": 2.56, "interface_energy_J_per_m2": 1.34, "rough_electron_barrier_at_the_opposite_face_eV": 0.69, "k_mesh": [6, 4, 1], "largest_force_eV_per_angstrom": 0.088, "relaxation_settled": true, "thickest_mixed_layer_angstrom": 0.0, "contact_atoms": 50, "contact_atoms_over_3.6_angstrom_from_the_semiconductors": 21, "structure_from_the_learned_potential": {"lattice_angstrom": [[0.0, 5.38, 0.0], [-7.765, -2.69, 0.0], [3.213, 1.723, 34.957]], "species": ["N", "N", "N", "N", "N", "Nb", "Nb", "Nb", "Nb", "N", "N", "N", "N", "N", "Al", "Al", "Al", "Al", "Al", "N", "N", "N", "N", "N", "Al", "Al", "Al", "Al", "Al", "N", "N", "N", "N", "N", "Al", "Al", "Al", "Al", "Al", "N", "N", "N", "N", "N", "Al", "Al", "Al", "Al", "Al", "N", "N", "N", "N", "N", "Al", "Al", "Al", "Al", "Al", "N", "N", "N", "N", "N", "Al", "Al", "Al", "Al", "Al", "N", "N", "N", "N", "N", "Al", "Al", "Al", "Al", "Al", "N", "N", "N", "N", "N", "Al", "Al", "Al", "Al", "Al", "N", "N", "N", "N", "N", "Al", "Al", "Al", "Al", "Al", "N", "N", "N", "N", "N", "Al", "Nb", "Nb", "Nb", "Nb", "N", "N", "N", "N", "N", "Nb", "Nb", "Nb", "Nb", "N", "N", "N", "N", "N", "Nb", "Nb", "Nb", "Nb", "N", "N", "N", "N", "N", "Nb", "Nb", "Nb", "Nb"], "cartesian_positions_angstrom": [[-1.55, 4.494, -13.083], [-4.588, -0.886, -13.056], [-3.129, 1.746, -13.104], [-0.008, 1.92, -13.179], [-6.253, 1.751, -13.097], [-4.626, 2.714, -12.029], [-1.589, 2.703, -12.048], [-0.024, 5.418, -12.026], [-6.209, -0.082, -12.029], [-3.103, 3.509, -10.37], [-6.203, -1.786, -10.363], [-4.717, 0.925, -10.36], [-1.499, 0.921, -10.352], [-0.006, 3.593, -10.391], [-4.598, -0.871, -9.698], [-3.109, 1.727, -9.679], [-1.607, 4.503, -9.702], [-6.223, 1.8, -9.627], [-7.762, -0.881, -9.623], [-4.65, -0.896, -7.827], [-3.106, 1.774, -7.809], [-1.559, 4.481, -7.83], [-6.223, 1.799, -7.787], [-7.755, -0.888, -7.784], [-4.653, 2.69, -7.167], [-1.562, 2.69, -7.165], [-3.104, -0.006, -7.156], [-6.2, -0.0, -7.152], [-0.013, -0.0, -7.154], [-6.207, -0.001, -5.287], [-3.106, -0.004, -5.288], [-4.658, 2.69, -5.296], [-0.005, -0.002, -5.288], [-1.555, 2.69, -5.295], [-0.001, 1.794, -4.663], [-4.658, -0.899, -4.659], [-6.211, 1.794, -4.663], [-1.554, 4.48, -4.658], [-3.107, 1.792, -4.663], [0.0, 1.793, -2.781], [-4.659, -0.897, -2.781], [-6.212, 1.793, -2.781], [-1.553, 4.483, -2.781], [-3.106, 1.793, -2.781], [-6.212, 0.0, -2.193], [-3.106, 0.0, -2.193], [-4.659, 2.69, -2.193], [0.0, 0.0, -2.193], [-1.553, 2.69, -2.193], [-6.212, 0.0, -0.294], [-3.106, 0.0, -0.294], [-4.659, 2.69, -0.294], [0.0, 0.0, -0.294], [-1.553, 2.69, -0.294], [0.0, 1.793, 0.294], [-4.659, -0.897, 0.294], [-6.212, 1.793, 0.294], [-1.553, 4.483, 0.294], [-3.106, 1.793, 0.294], [0.0, 1.793, 2.193], [-4.659, -0.897, 2.193], [-6.212, 1.793, 2.193], [-1.553, 4.483, 2.193], [-3.106, 1.793, 2.193], [-6.212, 0.0, 2.781], [-3.106, 0.0, 2.781], [-4.659, 2.69, 2.781], [0.0, 0.0, 2.781], [-1.553, 2.69, 2.781], [-6.213, 0.0, 4.684], [-3.106, 0.0, 4.684], [-4.659, 2.69, 4.684], [0.0, 0.001, 4.685], [-1.553, 2.69, 4.684], [-0.0, 1.794, 5.269], [-4.659, -0.896, 5.266], [-6.212, 1.793, 5.269], [-1.553, 4.483, 5.268], [-3.106, 1.794, 5.268], [-4.659, -0.896, 7.171], [-1.554, 4.484, 7.174], [-3.104, 1.796, 7.175], [0.0, 1.795, 7.178], [-6.212, 1.795, 7.176], [-0.002, 0.001, 7.753], [-3.108, 0.001, 7.752], [-6.208, 0.0, 7.753], [-4.658, 2.693, 7.754], [-1.553, 2.693, 7.756], [-3.108, 0.002, 9.657], [-4.659, 2.693, 9.66], [-0.002, 0.001, 9.664], [-6.207, -0.004, 9.662], [-1.552, 2.695, 9.67], [-6.21, 1.79, 10.226], [-7.757, -0.896, 10.225], [-3.114, 1.791, 10.234], [-1.558, 4.497, 10.238], [-4.656, -0.896, 10.253], [-6.218, 1.812, 12.116], [-7.764, -0.888, 12.144], [-3.107, 1.756, 12.147], [-4.607, -0.902, 12.156], [-1.605, 4.515, 12.166], [-3.134, 0.033, 13.031], [-1.589, 2.739, 13.042], [-4.699, 2.736, 13.202], [-7.696, -2.68, 13.269], [-6.187, 0.009, 13.304], [-4.501, 0.812, 14.375], [-0.048, 3.545, 14.426], [-3.061, 3.626, 14.454], [-6.204, -1.881, 14.476], [-1.596, 0.903, 14.432], [-4.725, -0.9, 15.651], [-3.118, 1.752, 15.76], [-1.439, 4.523, 15.752], [-7.694, -0.946, 15.71], [-1.517, 2.62, 16.886], [-4.665, 2.692, 16.879], [-7.715, 2.665, 16.937], [-3.101, -0.07, 16.908], [-6.159, -0.02, 16.972], [-7.761, 0.903, 18.039], [-6.211, -1.916, 18.102], [-4.493, 0.994, 18.165], [-3.01, 3.489, 18.138], [-4.583, -0.857, 19.307], [-7.612, -0.906, 19.406], [-3.025, 1.731, 19.377], [-6.21, 1.696, 19.366], [-1.464, 4.346, 19.456], [-3.051, -0.048, 20.663], [-1.544, 2.533, 20.63], [-7.614, 2.677, 20.678], [-6.075, -0.073, 20.713]]}, "structure_relaxed_in_r2scan": {"lattice_angstrom": [[0.0, 5.38, 0.0], [-7.765, -2.69, 0.0], [3.255, 1.708, 35.064]], "species": ["N", "N", "N", "N", "N", "Nb", "Nb", "Nb", "Nb", "N", "N", "N", "N", "N", "Al", "Al", "Al", "Al", "Al", "N", "N", "N", "N", "N", "Al", "Al", "Al", "Al", "Al", "N", "N", "N", "N", "N", "Al", "Al", "Al", "Al", "Al", "N", "N", "N", "N", "N", "Al", "Al", "Al", "Al", "Al", "N", "N", "N", "N", "N", "Al", "Al", "Al", "Al", "Al", "N", "N", "N", "N", "N", "Al", "Al", "Al", "Al", "Al", "N", "N", "N", "N", "N", "Al", "Al", "Al", "Al", "Al", "N", "N", "N", "N", "N", "Al", "Al", "Al", "Al", "Al", "N", "N", "N", "N", "N", "Al", "Al", "Al", "Al", "Al", "N", "N", "N", "N", "N", "Al", "Nb", "Nb", "Nb", "Nb", "N", "N", "N", "N", "N", "Nb", "Nb", "Nb", "Nb", "N", "N", "N", "N", "N", "Nb", "Nb", "Nb", "Nb", "N", "N", "N", "N", "N", "Nb", "Nb", "Nb", "Nb"], "cartesian_positions_angstrom": [[-1.577, 4.504, -13.131], [-4.638, -0.899, -13.059], [-3.152, 1.751, -13.218], [-0.024, 1.952, -13.197], [-6.284, 1.818, -13.176], [-4.544, 2.623, -12.017], [-1.633, 2.663, -12.09], [-0.122, 5.417, -12.118], [-6.162, 0.07, -12.119], [-3.11, 3.518, -10.316], [-6.204, -1.79, -10.323], [-4.716, 0.932, -10.316], [-1.492, 0.916, -10.325], [-0.001, 3.593, -10.299], [-4.619, -0.871, -9.717], [-3.097, 1.728, -9.69], [-1.597, 4.495, -9.714], [-6.236, 1.813, -9.631], [-7.743, -0.882, -9.644], [-4.655, -0.895, -7.799], [-3.102, 1.78, -7.782], [-1.561, 4.484, -7.797], [-6.219, 1.8, -7.752], [-7.757, -0.895, -7.759], [-4.652, 2.693, -7.173], [-1.556, 2.692, -7.174], [-3.108, -0.004, -7.166], [-6.202, -0.001, -7.16], [-0.012, -0.002, -7.157], [-6.208, -0.001, -5.272], [-3.106, -0.002, -5.275], [-4.656, 2.692, -5.279], [-0.006, -0.001, -5.27], [-1.554, 2.692, -5.28], [-0.001, 1.794, -4.674], [-4.658, -0.898, -4.67], [-6.211, 1.795, -4.676], [-1.555, 4.481, -4.67], [-3.105, 1.793, -4.675], [0.0, 1.793, -2.781], [-4.659, -0.897, -2.781], [-6.212, 1.793, -2.781], [-1.553, 4.483, -2.781], [-3.106, 1.793, -2.781], [-6.212, 0.0, -2.193], [-3.106, 0.0, -2.193], [-4.659, 2.69, -2.193], [0.0, 0.0, -2.193], [-1.553, 2.69, -2.193], [-6.212, 0.0, -0.294], [-3.106, 0.0, -0.294], [-4.659, 2.69, -0.294], [0.0, 0.0, -0.294], [-1.553, 2.69, -0.294], [0.0, 1.793, 0.294], [-4.659, -0.897, 0.294], [-6.212, 1.793, 0.294], [-1.553, 4.483, 0.294], [-3.106, 1.793, 0.294], [0.0, 1.793, 2.193], [-4.659, -0.897, 2.193], [-6.212, 1.793, 2.193], [-1.553, 4.483, 2.193], [-3.106, 1.793, 2.193], [-6.212, 0.0, 2.781], [-3.106, 0.0, 2.781], [-4.659, 2.69, 2.781], [0.0, 0.0, 2.781], [-1.553, 2.69, 2.781], [-6.213, 0.001, 4.671], [-3.105, 0.001, 4.671], [-4.659, 2.69, 4.672], [0.0, 0.001, 4.673], [-1.553, 2.69, 4.672], [-0.0, 1.794, 5.276], [-4.658, -0.895, 5.273], [-6.212, 1.794, 5.277], [-1.553, 4.483, 5.276], [-3.106, 1.793, 5.277], [-4.658, -0.895, 7.16], [-1.554, 4.484, 7.166], [-3.104, 1.794, 7.168], [0.0, 1.794, 7.168], [-6.213, 1.794, 7.168], [-0.002, 0.001, 7.769], [-3.108, -0.001, 7.772], [-6.208, -0.002, 7.77], [-4.658, 2.695, 7.767], [-1.552, 2.693, 7.773], [-3.107, -0.002, 9.662], [-4.659, 2.696, 9.652], [-0.004, 0.002, 9.661], [-6.206, -0.005, 9.66], [-1.553, 2.694, 9.668], [-6.208, 1.791, 10.245], [-7.756, -0.895, 10.254], [-3.119, 1.79, 10.248], [-1.553, 4.493, 10.271], [-4.658, -0.898, 10.297], [-6.203, 1.83, 12.104], [-7.782, -0.88, 12.146], [-3.102, 1.746, 12.133], [-4.608, -0.904, 12.17], [-1.599, 4.485, 12.17], [-3.117, 0.014, 13.019], [-1.612, 2.688, 13.015], [-4.749, 2.728, 13.279], [-7.653, -2.692, 13.306], [-6.169, 0.012, 13.358], [-4.486, 0.873, 14.406], [-0.061, 3.574, 14.446], [-3.04, 3.641, 14.462], [-6.214, -1.932, 14.539], [-1.611, 0.931, 14.417], [-4.731, -0.858, 15.604], [-3.12, 1.791, 15.856], [-1.42, 4.587, 15.775], [-7.677, -0.941, 15.697], [-1.519, 2.687, 16.892], [-4.662, 2.748, 16.922], [-7.704, 2.701, 16.974], [-3.1, -0.086, 16.917], [-6.157, -0.051, 17.003], [-7.79, 0.958, 18.066], [-6.14, -1.93, 18.165], [-4.433, 1.015, 18.202], [-3.024, 3.444, 18.26], [-4.585, -0.865, 19.372], [-7.601, -0.902, 19.436], [-2.982, 1.69, 19.443], [-6.185, 1.701, 19.391], [-1.404, 4.356, 19.504], [-3.041, -0.089, 20.756], [-1.519, 2.516, 20.604], [-7.636, 2.714, 20.764], [-6.072, -0.045, 20.762]]}}], "notes_on_the_results": {"notes": ["the search could add or remove atoms at the chemical potentials given, as if from a reservoir, and the interface energy includes what that gained; had the two crystals been their only source, with pure elements left over, the same cells would give 1.55 J/m², or less if those elements reacted in turn"]}, "run_times": ["structure search with the learned potential PET-MAD, 5 runs (132 to 225 atoms): 436 to 1,197 s each on 16 vCPUs (AMD EPYC, Intel Xeon).", "r²SCAN relaxation in our DFT code (136 atoms): 363 s on 16 vCPUs (AMD EPYC).", "r²SCAN single point in our DFT code (136 atoms): 220 s on 16 vCPUs (AMD EPYC)."]}